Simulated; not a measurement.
{"formula": "V5Ir", "space_group": "Cmmm", "property": "Bader charges", "method": {"name": "r²SCAN, with Bader's analysis of the density", "program": "our DFT code", "known_error": "In our tests on over 100 crystals, our DFT code's and VASP's mean charges of an element differed by 0.01 e in the median, and by about 0.3 e at most, in perchlorates, where our DFT code's match a calculation with all the electrons."}, "notes": ["Sites are numbered by element in the order of the structure's list, and are given only where an element's atoms differ by 0.05 e or more.", "A Bader charge is not an oxidation state: in a salt it's usually smaller, and in an alloy it also counts how the atoms share the space.", "Our own script averages the atoms' charges, and gives any maximum of the density on a bond between two like atoms of a non-metal or metalloid to those atoms.", "Electrons between the atoms, as in an electride, count as an atom's unless the density has a maximum there.", "The values leave out spin–orbit coupling."], "values": {"mean_charges_e": {"V": 0.39, "Ir": -1.93}, "charges_of_unlike_sites_e": {"V1": 0.72, "V2": 0.39, "V3": 0.22}, "mean_basin_volumes_Å3": {"V": 11.7, "Ir": 20.9}}, "structure": {"cell": {"a": 4.297, "b": 12.512, "c": 2.956}, "sites": [["V", "2a", 0, 0, 0], ["V", "4i", 0, 0.3294, 0], ["V", "4j", 0, 0.1658, 0.5], ["Ir", "2c", 0.5, 0, 0.5]], "relaxed_in": "r²SCAN", "starting_structure": "a calculated one from the Alexandria database"}, "ground_state": {"method": "r²SCAN", "program": "our DFT code", "energy_above_hull_meV_per_atom": 40, "magnetic_order": "none"}, "run_times": {"this_property": ["Our DFT code, r²SCAN single point with Bader charges (6 atoms, 1,056 k-points): 24 s on 4 vCPUs (AMD EPYC)."]}}